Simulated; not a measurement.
{"formula": "SrCuAuSn2", "space_group": "I-4m2", "property": "optical response and colour of a metal", "method": {"name": "r²SCAN", "program": "dft", "known_error": "In our tests on 21 metals, its reflectance near 633 nm missed the measured one by 4 percentage points in the median, but by 19 to 28 in copper, TiN and AuAl₂, and in an earlier test by 38 in VN."}, "notes": ["The spectrum is that of independent particles, without local fields or spin–orbit coupling. The free electrons' damping isn't calculated, but taken as 0.1 eV. The transitions between bands are smeared by 0.1 eV, and their lifetimes, which would smooth peaks and dips, are left out.", "A reflectance is a flat surface's at normal incidence, and the colour is that of its mirror reflection in daylight. They and ε are means over polarisations. The film is free-standing and has that mean ε, and the sunlight is AM1.5G. The sphere is far smaller than the wavelength, and a value for a range is a mean over photon energy. The dip is the lowest clear local minimum from 390 to 750 nm, and its place is only rough.", "r²SCAN puts the filled d bands of Cu and Au too high, so any transitions from them begin too low, in a true metal by some tenths of an eV.", "The lowest plasmon is taken as the first energy at which ε₁ rises through zero with an ε₂ under 2, or under 5 if that zero is sharp. The strongest peak of energy loss can lie far higher. Over 8 eV ε₁ often grazes zero, so the plasmon can be many eV wide, and another zero could have counted. Its energy hasn't been tested against measurement.", "The remaining notes are on the crystal's structure and ground state.", "r²SCAN puts grey tin, the reference for Sn, about 0.1 eV per atom too far below white tin, the metal (against the real difference in Mehl et al., arXiv:2010.07168). So a metal's formation energy can be about 0.1 eV too high for each Sn atom, as our fit to measured intermetallics also finds, with a wide scatter. That changes its energy above the hull only where elemental Sn is a competing phase."], "structure": {"cell": {"a": 4.645, "c": 11.175}, "sites": [["Sr", "2a", 0, 0, 0], ["Cu", "2c", 0, 0.5, 0.25], ["Au", "2d", 0, 0.5, 0.75], ["Sn", "4e", 0, 0, 0.3716]], "relaxed_in": "r²SCAN", "starting_structure": "a calculated one from the Alexandria database"}, "values": {"unscreened_plasma_energy_of_free_electrons_eV": 5.53, "least_unscreened_plasma_energy_over_polarisations_eV": 5.12, "polarisation_of_plasmon_and_onset": "along c", "lowest_plasmon_eV": 12.28, "interband_onset_eV": null, "reflectance_percent": {"450 nm": 54, "550 nm": 47, "633 nm": 43, "650 nm": 41}, "permittivity_at_633_nm": {"ε1": 6.0, "ε2": 14}, "dip_in_reflectance": {"wavelength_nm": 700, "reflectance_percent": 38}, "interband_ε2": {"0.5 eV": 27, "0.75 eV": 17, "1 eV": 11, "1.25 eV": 9.1, "1.5 eV": 7.5, "2 eV": 14, "3 eV": 15, "5 eV": 5.9}, "colour_CIELAB": {"L*": 74, "a*": -3, "b*": -7, "C*": 7}, "sunlight_absorbed_by_an_opaque_piece_percent": 43, "daylight_through_a_10_nm_film_percent": 27, "width_of_hyperbolic_range_eV": 0.0, "absorption_of_a_small_sphere_in_water_um2_per_um3": {"400 to 700 nm": 15, "700 to 1350 nm": 10}, "mean_interband_ε2_from_800_to_2500_nm": 13}, "ground_state": {"method": "r²SCAN", "program": "dft", "energy_above_hull_meV_per_atom": 57, "magnetic_order": "none"}, "notes_on_the_results": {"notes": ["The free electrons' plasma energy is 5.53 eV (5.1 across c and 6.3 along c). The plasmon is given for light polarised along c, where the crystal conducts best. That polarisation's ε₁ first rises through zero at 1.77 eV, but with an ε₂ of 7.9 that is too damped to count as a plasmon. The lowest zero that is sharp, or has little loss, is the plasmon at 12.28 eV.", "Up to 8 eV, the mean ε₂ of the transitions between bands has a local peak of 20 at 2.5 eV. For light polarised along c, the ε₂ of the transitions between bands is already over 1 at 0.3 eV, the lowest energy that is looked at, so no onset is given. A clear window, in which it stays under 1 just above the plasmon, is looked for only where the plasmon lies under 5 eV.", "Between 0.5 and 5 eV, a small sphere of it in water absorbs with its most prominent peak at 1.64 eV, where its cross-section for each volume is 15 μm² per μm³ and ε is −4.4 + 7.0i for the polarisation that absorbs most. By 5 eV that cross-section has risen further, to 90. The sphere's plasmon needs ε₁ near −3.5 and a small ε₂.", "From 2.13 eV to 2.58 eV, ε₁ is negative for one polarisation and positive for another, and that is the widest of several such stretches. But to count as hyperbolic it has to be larger in size than ε₂ in both, and no such range is 0.05 eV wide. Within that stretch it comes nearest at 2.47 eV, where ε is 4.3 + 24i across c and −2.4 + 14i along c."]}, "run_times": {"this_property": ["r²SCAN single point with independent-particle optics (5 atoms, 512 k-points, 79 bands, k·p interpolation between the k-points): 82 s on 4 vCPUs (AMD EPYC)."]}}